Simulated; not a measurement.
{"material": "amorphous Hf₈₄La₁₆ oxynitride with 49% N", "family": "amorphous high-κ oxides", "design": {"base": "Hf", "second": "La", "second_percent": 16, "third": null, "third_percent": 0, "fourth": null, "fourth_percent": 0, "nitrogen": 49}, "nominal_atomic_percent": {"Hf": 33.04, "La": 6.29, "N": 29.73, "O": 30.94}, "method": "One cell of this glass, which learned potentials quenched from the melt and DFT then relaxed. One cell's values scatter about the glass's. Springs kept the hot anions from pairing. So fast a quench leaves more disorder than a real glass has, and the composition may really crystallise or unmix. VASP then calculated the cells in r²SCAN+rVV10 at one k-point, without spin. A cell counts as relaxed if no force is over 0.15 eV/Å. A learned potential proposes how the ions follow a strain or a field, and directions in which it slides are pinned. That can leave one cell's modulus a fifth too high. The moduli are Voigt's averages, an upper bound. Neighbours are counted within 1.32 times the cation's usual distance to its three nearest anions, and their means are over the cations. The mean bond length averages each kind of bond's median. The formation energy is from the elements' crystals and molecules, whose runs had their own cutoff and k-meshes, with no correction. The electrons' responses are plain r²SCAN's. The spectrum is of independent electrons on a finer mesh, with the empty bands raised by HSE06's shift. Tauc's line is fitted where α is 30,000 to 200,000 per cm, and no gap is given where it ends well below the cells' lowest transitions. The index is at 633 nm, from ε∞ in a finite field, with that spectrum's dispersion.", "check_against_measurements": {"summary": "Against measurements on dense films and bulk glasses of oxides and oxynitrides, this method's mean error, and its root-mean-square error in a change, were: density 1% low and 5% (45 cases); Young's modulus 18% low and 21% (29 cases); index 1% high and 3% (34 cases); dielectric constant κ 3% low and 37% (76 cases); Tauc gap 13% low and 23% (31 cases, and 1 with no value). Over amorphous materials of all sorts, they were 1% high and 2% for 50 bond lengths, and 1% high and 13% for 53 coordination numbers. No formation energy or thermal conductivity was compared.", "properties": {"density": {"bar": "met", "least_change_taken_as_resolved": "12%"}, "Young's modulus": {"bar": "missed, with an error in a change of 21% (23% among films), against a bar of 11% and 64% for predicting no change", "least_change_taken_as_resolved": "26%"}, "refractive index": {"bar": "missed, with an error in a change of 4.1% among films, against a bar of 3.5% and 19% for predicting no change", "least_change_taken_as_resolved": "7%"}, "dielectric constant κ": {"bar": "missed, with an error in a change of 37% (45% among films), against a bar of 15% and 90% for predicting no change", "least_change_taken_as_resolved": "57%"}, "Tauc gap": {"bar": "missed, with an error in a change of 23%, against a bar of 9% and 39% for predicting no change", "least_change_taken_as_resolved": "26%"}, "mean bond length": {"bar": "missed, with an error in a change of 2.7% among films, against a bar of 2% and 22% for predicting no change", "least_change_taken_as_resolved": "4%"}, "mean coordination number": {"bar": "missed, with an error in a change of 13% (15% among films), against a bar of 10% and 69% for predicting no change", "least_change_taken_as_resolved": "17%"}}}, "atoms_in_the_cell": {"Hf": 33, "La": 6, "N": 30, "O": 30}, "density_g_per_cm3": 9.351, "youngs_modulus_gpa": 146.47, "mean_coordination": 6.103, "mean_bond_length_angstrom": 2.212, "formation_energy_ev_per_atom": -2.693, "static_dielectric_constant": 24.022, "refractive_index": 2.473, "tauc_gap_ev": 2.946, "bulk_modulus_gpa": 136.152, "shear_modulus_gpa": 55.452, "electronic_dielectric_constant": 5.715, "hse06_gap_between_levels_at_gamma_ev": 2.881, "failures": [], "structure_from_the_learned_potential": {"cubic_cell_side_angstrom": 11.069, "positions_angstrom": {"Hf": [[8.429, 2.358, 1.66], [7.343, 5.72, 6.948], [0.424, 1.878, 3.854], [5.321, 0.048, 7.327], [3.32, 1.841, 5.003], [2.295, 5.317, 9.498], [7.707, 6.17, 0.677], [7.114, 8.096, 3.101], [8.303, 10.633, 0.293], [4.893, 3.235, 7.35], [1.253, 9.967, 5.227], [9.201, 7.337, 9.006], [4.056, 8.289, 7.14], [4.84, 9.062, 1.086], [10.221, 8.381, 0.556], [3.935, 8.822, 4.075], [8.824, 2.995, 4.756], [5.184, 6.187, 9.277], [6.56, 9.008, 9.257], [1.78, 3.714, 1.615], [6.528, 5.127, 4.066], [9.506, 10.051, 2.944], [4.397, 6.048, 1.246], [1.604, 7.332, 2.201], [8.27, 1.189, 7.861], [10.376, 4.408, 7.05], [7.152, 8.723, 6.14], [0.01, 1.123, 0.136], [6.978, 3.53, 10.033], [5.127, 3.093, 1.993], [1.01, 7.576, 7.174], [10.135, 4.539, 10.15], [2.947, 0.784, 2.116]], "La": [[2.246, 9.37, 9.77], [2.603, 5.164, 4.905], [4.641, 1.012, 10.33], [6.531, 0.337, 4.13], [9.892, 6.838, 4.599], [1.445, 2.017, 7.852]], "N": [[4.588, 9.829, 8.718], [8.161, 9.409, 4.443], [4.803, 4.901, 2.945], [8.72, 9.122, 9.93], [2.192, 9.308, 6.943], [7.267, 10.322, 7.696], [0.438, 5.869, 6.12], [8.943, 5.12, 8.475], [5.207, 9.673, 5.816], [8.977, 1.488, 10.834], [3.479, 2.538, 0.967], [8.657, 4.814, 5.573], [8.138, 0.436, 2.313], [3.625, 7.725, 2.245], [5.932, 7.418, 7.71], [9.734, 6.409, 10.889], [6.544, 2.01, 8.572], [8.431, 8.658, 1.629], [2.553, 5.413, 0.49], [1.048, 1.377, 1.884], [3.455, 10.517, 0.666], [5.59, 9.506, 2.946], [10.361, 10.408, 0.872], [3.118, 3.368, 6.336], [2.246, 2.932, 3.63], [0.651, 4.406, 8.746], [2.915, 6.94, 8.397], [9.879, 2.82, 3.008], [5.868, 4.997, 0.013], [6.829, 6.979, 4.939]], "O": [[3.791, 7.254, 5.389], [7.118, 3.138, 3.304], [8.103, 1.496, 5.891], [5.196, 1.606, 5.913], [10.738, 8.07, 2.603], [5.894, 4.463, 5.908], [6.308, 4.653, 8.393], [7.14, 7.039, 9.892], [6.389, 2.312, 0.569], [1.249, 5.469, 2.893], [10.725, 2.93, 5.585], [8.415, 4.156, 0.323], [10.87, 11.004, 4.124], [6.133, 7.275, 1.449], [6.263, 10.177, 10.963], [10.92, 8.616, 5.809], [1.193, 8.106, 0.396], [0.255, 3.336, 0.286], [1.604, 0.977, 5.723], [2.987, 10.759, 3.988], [0.057, 7.946, 8.844], [7.953, 5.944, 2.716], [1.228, 0.554, 9.718], [4.67, 1.581, 3.23], [9.933, 2.295, 8.046], [3.93, 4.346, 8.956], [3.87, 1.494, 8.189], [1.847, 8.467, 3.968], [8.605, 7.445, 7.01], [4.54, 7.64, 10.601]]}}, "structure_relaxed_by_dft": {"cubic_cell_side_angstrom": 11.063, "positions_angstrom": {"Hf": [[8.416, 2.367, 1.637], [7.299, 5.698, 6.983], [0.406, 1.858, 3.866], [5.348, 0.061, 7.335], [3.313, 1.818, 4.99], [2.243, 5.322, 9.534], [7.738, 6.218, 0.7], [7.128, 8.093, 3.116], [8.305, 10.647, 0.248], [4.866, 3.236, 7.354], [1.243, 9.934, 5.207], [9.181, 7.332, 9.003], [4.071, 8.291, 7.131], [4.862, 9.104, 1.091], [10.267, 8.382, 0.523], [3.938, 8.829, 4.075], [8.793, 2.967, 4.754], [5.105, 6.178, 9.283], [6.51, 8.951, 9.304], [1.791, 3.726, 1.637], [6.551, 5.126, 4.106], [9.499, 10.049, 2.91], [4.451, 6.057, 1.303], [1.634, 7.3, 2.156], [8.271, 1.168, 7.906], [10.324, 4.371, 7.052], [7.197, 8.724, 6.143], [0.031, 1.14, 0.121], [7.004, 3.59, 9.993], [5.164, 3.096, 1.989], [1.001, 7.556, 7.17], [10.107, 4.518, 10.176], [2.944, 0.794, 2.109]], "La": [[2.261, 9.396, 9.749], [2.61, 5.169, 4.918], [4.623, 1.081, 10.31], [6.524, 0.357, 4.126], [9.961, 6.787, 4.535], [1.44, 2.027, 7.836]], "N": [[4.575, 9.831, 8.688], [8.169, 9.412, 4.425], [4.817, 4.892, 2.97], [8.696, 9.121, 9.888], [2.192, 9.274, 6.918], [7.263, 10.304, 7.726], [0.412, 5.846, 6.119], [8.841, 5.023, 8.505], [5.238, 9.67, 5.818], [8.984, 1.516, 10.776], [3.488, 2.554, 0.98], [8.606, 4.796, 5.566], [8.135, 0.428, 2.273], [3.639, 7.751, 2.238], [5.912, 7.385, 7.739], [9.748, 6.406, 10.866], [6.53, 2.016, 8.567], [8.456, 8.602, 1.611], [2.576, 5.459, 0.538], [1.038, 1.377, 1.893], [3.462, 10.545, 0.651], [5.597, 9.517, 2.96], [10.365, 10.412, 0.834], [3.091, 3.36, 6.327], [2.246, 2.904, 3.621], [0.599, 4.43, 8.735], [2.939, 6.924, 8.422], [9.862, 2.794, 3.004], [5.849, 5.003, 0.018], [6.803, 6.988, 4.953]], "O": [[3.783, 7.253, 5.385], [7.117, 3.103, 3.305], [8.088, 1.485, 5.925], [5.179, 1.618, 5.912], [10.777, 8.051, 2.558], [5.853, 4.473, 5.919], [6.206, 4.652, 8.389], [7.168, 7.005, 9.887], [6.398, 2.341, 0.543], [1.229, 5.458, 2.912], [10.693, 2.932, 5.574], [8.406, 4.182, 0.354], [10.854, 10.973, 4.118], [6.135, 7.302, 1.453], [6.263, 10.2, 10.958], [10.91, 8.578, 5.801], [1.236, 8.09, 0.354], [0.293, 3.346, 0.278], [1.59, 0.964, 5.714], [2.982, 10.749, 3.988], [0.052, 7.934, 8.838], [7.941, 5.948, 2.735], [1.254, 0.585, 9.698], [4.661, 1.584, 3.221], [9.964, 2.266, 8.015], [3.838, 4.294, 8.988], [3.857, 1.488, 8.174], [1.849, 8.437, 3.954], [8.579, 7.409, 7.032], [4.653, 7.745, 10.543]]}}, "run_times": ["melt and quench on the learned potential PET-MAD-S 1.6 (with VASP's single points, to correct its pressure), 6 runs (99 to 104 atoms): 9,704 to 12,654 s each on 4 vCPUs (AMD EPYC).", "r²SCAN+rVV10 relaxation in VASP, 6 runs (99 to 104 atoms): 1,315 to 2,783 s each on 16 vCPUs (AMD EPYC).", "r²SCAN response to a field in VASP, 4 runs (99 to 104 atoms): 1,594 to 4,060 s each on 16 vCPUs (AMD EPYC, Intel Xeon).", "r²SCAN+rVV10 force constants in VASP, 4 runs (99 to 104 atoms): 678 to 1,474 s each on 16 vCPUs (AMD EPYC, Intel Xeon).", "r²SCAN+rVV10 elastic constants in VASP, 6 runs (99 to 104 atoms): 1,087 to 4,432 s each on 16 vCPUs (AMD EPYC, Intel Xeon).", "HSE06 levels in VASP, 4 runs (99 to 104 atoms): 518 to 917 s each on 16 vCPUs (AMD EPYC).", "r²SCAN optical spectrum in VASP, 4 runs (99 to 104 atoms): 1,206 to 1,908 s each on 16 vCPUs (AMD EPYC)."]}